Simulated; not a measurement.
{"formula": "Mg2SiO4", "space_group": "Pnma", "property": "the elastic constants, and the bulk, shear and Young's moduli, in a hybrid", "method": {"name": "small strains in a hybrid, starting from the crystal as relaxed in r²SCANh", "program": "dft", "run_in": "r²SCANh", "as_run": ["The DFT code strained the relaxed crystal in r²SCANh. Its stresses are corrected for a coarse k-mesh by runs of r²SCAN."], "in_general": "The crystal is strained slightly along each independent direction, in the hybrid that relaxed it and its own magnetic order. Each cell's atoms are relaxed on a coarse k-mesh, and r²SCAN's change of stress on a fine one corrects for that, except in a magnetic or correlated insulator, or where a strain nearly closes r²SCAN's gap. The moduli are Hill's means at 0 K. The DFT code relaxes the crystal and each strained cell's atoms, and gives the stresses. Our own scripts combine them and fit the constants."}, "notes": ["The DFT code strained the relaxed crystal in r²SCANh. Its stresses are corrected for a coarse k-mesh by runs of r²SCAN."], "values": {"bulk_modulus_in_GPa": 135, "shear_modulus_in_GPa": 86, "Young's_modulus_in_GPa": 212}, "structure": {"cell": {"a": 10.157, "b": 5.959, "c": 4.74}, "sites": [["Mg", "4a", 0, 0, 0], ["Mg", "4c", 0.2232, 0.25, 0.4912], ["Si", "4c", 0.4062, 0.25, 0.926], ["O", "4c", 0.0535, 0.25, 0.7219], ["O", "4c", 0.4085, 0.25, 0.2659], ["O", "8d", 0.163, 0.5327, 0.2765]], "relaxed_in": "r²SCANh", "starting_structure": "a measured one from the Crystallography Open Database"}, "notes_on_the_results": {"notes": ["Elastic constants in GPa (atoms relaxed under strains of about 1%, x along a and y in the plane of a and b): C₁₁ = 210, C₁₂ = 74.9, C₁₃ = 70.6, C₂₂ = 245, C₂₃ = 72.3, C₃₃ = 341, C₄₄ = 85.9, C₅₅ = 85.8, C₆₆ = 71.3.", "A polycrystal, by Hill's mean: bulk modulus 135 GPa, shear modulus 85.7 GPa, Young's modulus 212 GPa, Poisson's ratio 0.24.", "Held at the hybrid's lattice and not its own, and with its atoms relaxed, r²SCAN gives a bulk modulus of 136 GPa and a shear modulus of 85.5 GPa."]}, "run_times": {"this_calculation": ["r²SCAN relaxation in a fixed cell for the elastic constants, 7 runs (28 atoms, 90 k-points): from 14 s to 63 s (both of those: 4 steps) on 16 vCPUs, summing to 2.8 min.", "r²SCANh relaxation in a fixed cell for the elastic constants, 6 runs (28 atoms, 18 k-points, 3 steps): 16 to 27 s each on 16 vCPUs, summing to 2.2 min.", "r²SCAN single point for the elastic constants, 6 runs (28 atoms, 18 k-points): 5 to 20 s each on 4 vCPUs, summing to 71 s.", "r²SCAN single point for the elastic constants, 6 runs (28 atoms, 90 k-points): 6 to 15 s each on 16 vCPUs, summing to 50 s.", "Together these used 98 vCPU-minutes."]}}